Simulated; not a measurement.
{"material": "amorphous Hf₅₃Zr₄₇ oxide", "family": "amorphous high-κ oxides", "design": {"base": "Hf", "second": "Zr", "second_percent": 47, "third": null, "third_percent": 0, "fourth": null, "fourth_percent": 0, "nitrogen": 0}, "nominal_atomic_percent": {"Hf": 17.67, "O": 66.67, "Zr": 15.67}, "method": "One cell of this glass, which learned potentials quenched from the melt and DFT then relaxed. One cell's values scatter about the glass's. Springs kept the hot anions from pairing. So fast a quench leaves more disorder than a real glass has, and the composition may really crystallise or unmix. VASP then calculated the cells in r²SCAN+rVV10 at one k-point, without spin. A cell counts as relaxed if no force is over 0.15 eV/Å. A learned potential proposes how the ions follow a strain or a field, and directions in which it slides are pinned. That can leave one cell's modulus a fifth too high. The moduli are Voigt's averages, an upper bound. Neighbours are counted within 1.32 times the cation's usual distance to its three nearest anions, and their means are over the cations. The mean bond length averages each kind of bond's median. The formation energy is from the elements' crystals and molecules, whose runs had their own cutoff and k-meshes, with no correction. The electrons' responses are plain r²SCAN's. The spectrum is of independent electrons on a finer mesh, with the empty bands raised by HSE06's shift. Tauc's line is fitted where α is 30,000 to 200,000 per cm, and no gap is given where it ends well below the cells' lowest transitions. The index is at 633 nm, from ε∞ in a finite field, with that spectrum's dispersion.", "check_against_measurements": {"summary": "Against measurements on dense films and bulk glasses of oxides and oxynitrides, this method's mean error, and its root-mean-square error in a change, were: density 1% low and 5% (45 cases); Young's modulus 18% low and 21% (29 cases); index 1% high and 3% (34 cases); dielectric constant κ 3% low and 37% (76 cases); Tauc gap 13% low and 23% (31 cases, and 1 with no value). Over amorphous materials of all sorts, they were 1% high and 2% for 50 bond lengths, and 1% high and 13% for 53 coordination numbers. No formation energy or thermal conductivity was compared.", "properties": {"density": {"bar": "met", "least_change_taken_as_resolved": "12%"}, "Young's modulus": {"bar": "missed, with an error in a change of 21% (23% among films), against a bar of 11% and 64% for predicting no change", "least_change_taken_as_resolved": "26%"}, "refractive index": {"bar": "missed, with an error in a change of 4.1% among films, against a bar of 3.5% and 19% for predicting no change", "least_change_taken_as_resolved": "7%"}, "dielectric constant κ": {"bar": "missed, with an error in a change of 37% (45% among films), against a bar of 15% and 90% for predicting no change", "least_change_taken_as_resolved": "57%"}, "Tauc gap": {"bar": "missed, with an error in a change of 23%, against a bar of 9% and 39% for predicting no change", "least_change_taken_as_resolved": "26%"}, "mean bond length": {"bar": "missed, with an error in a change of 2.7% among films, against a bar of 2% and 22% for predicting no change", "least_change_taken_as_resolved": "4%"}, "mean coordination number": {"bar": "missed, with an error in a change of 13% (15% among films), against a bar of 10% and 69% for predicting no change", "least_change_taken_as_resolved": "17%"}}}, "known_limit": "In the comparison with measurements, five of nine films with much La or Zr had a calculated κ of 1.6 to 1.8 times the measured one, though two of LaLuO₃ had a third too little. So a rise in κ that comes from adding either may not be real.", "atoms_in_the_cell": {"Hf": 18, "O": 68, "Zr": 16}, "density_g_per_cm3": 7.526, "youngs_modulus_gpa": 143.065, "mean_coordination": 6.412, "mean_bond_length_angstrom": 2.117, "formation_energy_ev_per_atom": -3.677, "static_dielectric_constant": 21.745, "refractive_index": 2.135, "tauc_gap_ev": 5.118, "bulk_modulus_gpa": 135.703, "shear_modulus_gpa": 54.015, "electronic_dielectric_constant": 4.412, "hse06_gap_between_levels_at_gamma_ev": 4.864, "failures": [], "structure_from_the_learned_potential": {"cubic_cell_side_angstrom": 10.838, "positions_angstrom": {"Hf": [[5.435, 1.159, 5.765], [10.623, 10.631, 6.283], [1.605, 6.193, 6.833], [2.346, 7.186, 3.469], [10.457, 1.822, 3.511], [7.413, 6.063, 3.842], [4.074, 2.799, 0.254], [4.829, 8.056, 6.021], [6.114, 2.99, 8.417], [5.263, 9.043, 2.929], [8.289, 2.673, 5.919], [4.986, 5.681, 1.533], [9.569, 7.963, 8.61], [1.591, 6.115, 0.067], [0.799, 2.203, 10.778], [0.649, 3.139, 6.218], [7.8, 3.321, 1.04], [1.909, 8.579, 8.777]], "O": [[9.097, 6.038, 8.119], [3.168, 10.041, 9.364], [1.19, 8.671, 2.949], [6.361, 9.851, 9.402], [5.685, 5.08, 3.45], [5.792, 10.735, 4.092], [1.229, 6.534, 4.986], [3.563, 10.382, 2.633], [9.825, 8.432, 1.218], [9.233, 10.165, 7.9], [6.356, 5.044, 8.531], [10.135, 1.801, 7.024], [8.798, 2.315, 2.51], [5.77, 3.903, 0.827], [10.463, 6.451, 10.328], [2.553, 1.977, 9.889], [6.92, 2.103, 4.573], [8.144, 4.947, 2.268], [2.335, 6.312, 8.997], [7.925, 5.096, 5.509], [7.022, 9.878, 2.053], [8.529, 0.07, 10.606], [2.016, 2.249, 7.177], [4.222, 2.443, 4.619], [3.228, 4.886, 6.687], [5.403, 6.08, 6.167], [3.16, 4.723, 0.875], [9.97, 9.108, 5.286], [10.789, 0.855, 9.596], [8.935, 7.182, 3.142], [4.855, 1.392, 7.818], [5.678, 7.511, 8.204], [9.064, 0.871, 4.901], [5.971, 3.301, 6.415], [3.485, 0.363, 5.769], [0.43, 7.648, 7.584], [3.185, 7.685, 7.182], [6.286, 7.805, 4.278], [6.638, 6.946, 1.308], [4.701, 6.406, 10.387], [9.497, 2.782, 10.465], [2.224, 8.168, 0.044], [7.362, 1.074, 7.17], [3.168, 5.138, 3.806], [1.438, 10.194, 7.402], [5.613, 9.847, 6.442], [4.035, 7.319, 2.253], [8.073, 7.778, 10.083], [9.908, 3.3, 4.859], [8.003, 8.062, 7.146], [3.145, 2.416, 2.063], [0.35, 4.678, 7.386], [0.462, 2.783, 1.885], [5.053, 9.2, 0.717], [6.99, 1.965, 9.929], [3.689, 8.4, 4.493], [1.226, 5.925, 2.074], [8.33, 4.989, 10.639], [1.52, 2.863, 4.29], [0.848, 4.215, 10.274], [9.754, 10.735, 2.559], [6.664, 1.632, 1.684], [0.101, 9.048, 9.666], [4.511, 0.831, 0.227], [8.363, 3.325, 8.024], [1.268, 0.242, 0.901], [0.894, 0.478, 4.602], [4.403, 3.769, 9.229]], "Zr": [[10.285, 10.179, 0.393], [3.061, 10.061, 0.627], [2.856, 0.982, 4.0], [7.331, 6.108, 7.186], [6.044, 7.911, 10.246], [1.995, 4.017, 2.605], [7.603, 0.677, 3.245], [8.937, 1.387, 8.949], [9.834, 4.606, 9.356], [6.431, 0.141, 0.347], [2.949, 0.788, 7.986], [7.168, 9.851, 7.628], [4.349, 5.749, 8.405], [10.139, 8.831, 3.334], [8.734, 6.669, 0.995], [4.581, 4.387, 5.114]]}}, "structure_relaxed_by_dft": {"cubic_cell_side_angstrom": 10.832, "positions_angstrom": {"Hf": [[5.435, 1.16, 5.758], [10.616, 10.638, 6.265], [1.596, 6.193, 6.833], [2.349, 7.192, 3.476], [10.45, 1.83, 3.498], [7.422, 6.046, 3.836], [4.094, 2.778, 0.263], [4.821, 8.043, 6.029], [6.128, 2.984, 8.408], [5.267, 9.03, 2.934], [8.284, 2.691, 5.92], [4.971, 5.67, 1.548], [9.55, 8.0, 8.583], [1.597, 6.105, 0.066], [0.818, 2.205, 10.77], [0.657, 3.153, 6.212], [7.797, 3.318, 1.02], [1.898, 8.58, 8.766]], "O": [[9.08, 6.059, 8.129], [3.162, 10.041, 9.359], [1.186, 8.671, 2.937], [6.345, 9.834, 9.397], [5.692, 5.072, 3.456], [5.806, 10.721, 4.108], [1.221, 6.505, 4.974], [3.576, 10.362, 2.638], [9.808, 8.436, 1.217], [9.232, 10.16, 7.885], [6.351, 5.038, 8.535], [10.12, 1.816, 7.019], [8.798, 2.32, 2.489], [5.771, 3.904, 0.839], [10.464, 6.433, 10.349], [2.576, 1.981, 9.889], [6.918, 2.115, 4.57], [8.14, 4.939, 2.26], [2.327, 6.308, 8.982], [7.92, 5.087, 5.512], [7.032, 9.868, 2.063], [8.532, 0.061, 10.575], [1.981, 2.246, 7.213], [4.228, 2.436, 4.602], [3.191, 4.865, 6.66], [5.378, 6.064, 6.176], [3.16, 4.704, 0.873], [9.966, 9.104, 5.286], [10.809, 0.86, 9.58], [8.933, 7.167, 3.134], [4.861, 1.397, 7.81], [5.655, 7.489, 8.203], [9.063, 0.877, 4.897], [5.965, 3.305, 6.41], [3.476, 0.375, 5.773], [0.415, 7.643, 7.586], [3.154, 7.686, 7.16], [6.271, 7.781, 4.284], [6.62, 6.933, 1.31], [4.685, 6.391, 10.391], [9.514, 2.783, 10.451], [2.217, 8.157, 0.038], [7.358, 1.089, 7.164], [3.189, 5.151, 3.782], [1.427, 10.189, 7.395], [5.582, 9.844, 6.456], [4.032, 7.327, 2.251], [8.073, 7.772, 10.073], [9.907, 3.3, 4.852], [7.963, 8.071, 7.135], [3.138, 2.402, 2.056], [0.332, 4.682, 7.395], [0.468, 2.787, 1.88], [5.061, 9.189, 0.725], [6.996, 1.983, 9.944], [3.685, 8.399, 4.498], [1.242, 5.927, 2.073], [8.313, 4.98, 10.621], [1.531, 2.866, 4.29], [0.863, 4.213, 10.257], [9.757, 10.738, 2.559], [6.658, 1.628, 1.681], [0.093, 9.044, 9.665], [4.52, 0.816, 0.229], [8.348, 3.334, 8.017], [1.28, 0.247, 0.902], [0.899, 0.492, 4.601], [4.409, 3.758, 9.229]], "Zr": [[10.289, 10.177, 0.402], [3.066, 10.042, 0.63], [2.858, 0.976, 3.987], [7.321, 6.106, 7.191], [6.04, 7.893, 10.243], [1.997, 4.02, 2.605], [7.598, 0.688, 3.244], [8.958, 1.389, 8.94], [9.84, 4.618, 9.344], [6.442, 0.128, 0.348], [2.953, 0.782, 7.976], [7.148, 9.871, 7.621], [4.339, 5.717, 8.422], [10.124, 8.819, 3.328], [8.735, 6.657, 0.988], [4.579, 4.38, 5.115]]}}, "run_times": ["melt and quench on the learned potential PET-MAD-S 1.6 (with VASP's single points, to correct its pressure), 4 runs (102 atoms): 6,492 to 8,487 s each on 4 vCPUs (AMD EPYC, Intel Xeon).", "r²SCAN+rVV10 relaxation in VASP, 6 runs (102 atoms): 265 to 737 s each on 16 vCPUs (AMD EPYC, Intel Xeon).", "r²SCAN response to a field in VASP, 4 runs (102 atoms): 1,062 to 2,627 s each on 16 vCPUs (AMD EPYC, Intel Xeon).", "r²SCAN+rVV10 force constants in VASP, 4 runs (102 atoms): 461 to 598 s each on 16 vCPUs (Intel Xeon).", "r²SCAN+rVV10 elastic constants in VASP, 6 runs (102 atoms): 840 to 8,031 s each on 16 vCPUs (AMD EPYC, Intel Xeon).", "HSE06 levels in VASP, 4 runs (102 atoms): 199 to 221 s each on 16 vCPUs (AMD EPYC).", "r²SCAN optical spectrum in VASP, 4 runs (102 atoms): 927 to 1,144 s each on 16 vCPUs (AMD EPYC).", "melt and quench on the learned potential PET-MAD-S 1.6, 2 runs (102 atoms): 3,666 to 9,513 s each on 4 vCPUs (AMD EPYC, Intel Xeon)."]}